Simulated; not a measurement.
{"formula": "SrMg6Cu6", "space_group": "Immm", "property": "optical response and colour of a metal", "method": {"name": "r²SCAN", "program": "dft", "known_error": "In our tests on 21 metals, its reflectance near 633 nm missed the measured one by 4 percentage points in the median, but by 19 to 28 in copper, TiN and AuAl₂, and in an earlier test by 38 in VN."}, "notes": ["The spectrum is that of independent particles, without local fields or spin–orbit coupling. The free electrons' damping isn't calculated, but taken as 0.1 eV. The transitions between bands are smeared by 0.1 eV, and their lifetimes, which would smooth peaks and dips, are left out.", "A reflectance is a flat surface's at normal incidence, and the colour is that of its mirror reflection in daylight. They and ε are means over polarisations. The film is free-standing and has that mean ε, and the sunlight is AM1.5G. The sphere is far smaller than the wavelength, and a value for a range is a mean over photon energy.", "r²SCAN puts the filled d bands of Cu too high, so any transitions from them begin too low, in a true metal by some tenths of an eV.", "The lowest plasmon is taken as the first energy at which ε₁ rises through zero with an ε₂ under 2, or under 5 if that zero is sharp. The strongest peak of energy loss can lie far higher. Over 8 eV ε₁ often grazes zero, so the plasmon can be many eV wide, and another zero could have counted. Its energy hasn't been tested against measurement."], "values": {"unscreened_plasma_energy_of_free_electrons_eV": 5.44, "least_unscreened_plasma_energy_over_polarisations_eV": 5.25, "polarisation_of_plasmon_and_onset": "none, as they are those of the mean ε", "lowest_plasmon_eV": 10.92, "interband_onset_eV": null, "reflectance_percent": {"450 nm": 59, "550 nm": 79, "633 nm": 84, "650 nm": 85}, "permittivity_at_633_nm": {"ε1": -17, "ε2": 6.6}, "interband_ε2": {"0.5 eV": 132, "0.75 eV": 82, "1 eV": 41, "1.25 eV": 20, "1.5 eV": 12, "2 eV": 6.1, "3 eV": 6.5, "5 eV": 3.2}, "plasmonic_quality_−ε1/ε2_at_633_nm": 2.5, "colour_CIELAB": {"L*": 91, "a*": -1, "b*": 14, "C*": 14}, "sunlight_absorbed_by_an_opaque_piece_percent": 19, "daylight_through_a_10_nm_film_percent": 43, "width_of_hyperbolic_range_eV": 0.0, "absorption_of_a_small_sphere_in_water_um2_per_um3": {"400 to 700 nm": 26, "700 to 1350 nm": 1.6}, "mean_interband_ε2_from_800_to_2500_nm": 51}, "structure": {"cell": {"a": 5.198, "b": 9.242, "c": 9.312}, "sites": [["Sr", "2a", 0, 0, 0], ["Mg", "4g", 0, 0.3404, 0], ["Mg", "4i", 0, 0, 0.3503], ["Mg", "4j", 0.5, 0, 0.1975], ["Cu", "4h", 0, 0.2672, 0.5], ["Cu", "8k", 0.25, 0.25, 0.25]], "relaxed_in": "r²SCAN", "starting_structure": "a calculated one from the Alexandria database"}, "ground_state": {"method": "r²SCAN", "program": "dft", "energy_above_hull_meV_per_atom": 74, "magnetic_order": "none"}, "notes_on_the_results": {"notes": ["The free electrons' plasma energy is 5.44 eV (5.2 along a, 5.5 along b and 5.6 along c). With the transitions between bands, the lowest plasmon lies at 10.92 eV, where the mean ε₁ rises through zero and ε₂, with the free electrons' part, is 0.82.", "Up to 8 eV, the mean ε₂ of the transitions between bands has a local peak of 6.6 at 2.9 eV. It is already over 1 at 0.3 eV, the lowest energy that is looked at, so no onset is given. A clear window, in which it stays under 1 just above the plasmon, is looked for only where the plasmon lies under 5 eV.", "At 633 nm, depending on the polarisation, it reflects 83% along a, 88% along b and 81% along c, a contrast of 7 points.", "The absorption of a small sphere of it in water has no strong, clear peak between 0.5 and 5 eV, but rises to 163 μm² per μm³ by 5 eV. The sphere's plasmon needs ε₁ near −3.5 and a small ε₂."]}, "run_times": {"this_property": ["r²SCAN single point with independent-particle optics (13 atoms, 320 k-points, 80-point k-mesh for the optics, 166 bands, k·p interpolation between the k-points): 3.0 min on 4 vCPUs (Intel Xeon)."]}}